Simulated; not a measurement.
{"formula": "C20H15BrO3S", "space_group": "P2_1", "property": "electric field gradients and quadrupole couplings", "method": {"name": "r²SCAN+rVV10", "program": "dft", "known_error": "In our tests on 74 crystals, 83 quadrupole couplings of various elements lay typically 10% from the measured ones, and within 25% four times in five, though small ones can be far off."}, "notes": ["The gradients are for atoms at rest. Vzz is the tensor's principal value of largest size. A coupling is the size of eQVzz/h, for the isotope's tabulated quadrupole moment Q (Stone, IAEA, INDC(NDS)-0833, 2021). A site's number counts its element's sites in the structure's order.", "Our tests had no ²H. Where water or a CH₃, NH₃ or NH₄ group turns, a measured coupling is an average, and can be far smaller.", "The remaining notes are on the crystal's structure and ground state.", "In a crystal of molecules, the gap in r²SCAN+rVV10 was typically 35 to 45% narrower than by G₀W₀ in our tests."], "caution": "Some of these results are doubtful; see the notes after them.", "structure": {"cell": {"a": 8.772, "b": 7.337, "c": 13.533, "beta": 108.77}, "sites": [["C", "2a", 0.0066, 0, 0.3606], ["C", "2a", 0.0303, 0.9748, 0.2573], ["C", "2a", 0.0986, 0.4709, 0.8292], ["C", "2a", 0.1108, 0.4396, 0.9401], ["C", "2a", 0.162, 0.937, 0.0698], ["C", "2a", 0.1757, 0.5326, 0.5462], ["C", "2a", 0.1867, 0.944, 0.8877], ["C", "2a", 0.177, 0.6089, 0.2672], ["C", "2a", 0.2058, 0.9522, 0.2665], ["C", "2a", 0.2405, 0.9775, 0.9952], ["C", "2a", 0.2376, 0.4366, 0.3001], ["C", "2a", 0.2451, 0.9916, 0.1688], ["C", "2a", 0.2691, 0.763, 0.3058], ["C", "2a", 0.2807, 0.0032, 0.8295], ["C", "2a", 0.3895, 0.0652, 0.0419], ["C", "2a", 0.3908, 0.4171, 0.3719], ["C", "2a", 0.4226, 0.7429, 0.3777], ["C", "2a", 0.4296, 0.0896, 0.8754], ["C", "2a", 0.4844, 0.1203, 0.9823], ["C", "2a", 0.4835, 0.5707, 0.411], ["H", "2a", 0.0573, 0.6248, 0.2118], ["H", "2a", 0.0734, 0.8746, 0.8522], ["H", "2a", 0.1019, 0.6438, 0.5027], ["H", "2a", 0.1283, 0.5702, 0.9821], ["H", "2a", 0.1492, 0.4073, 0.5004], ["H", "2a", 0.1639, 0.3177, 0.27], ["H", "2a", 0.2149, 0.4933, 0.8186], ["H", "2a", 0.2171, 0.3561, 0.9769], ["H", "2a", 0.2722, 0.0476, 0.3272], ["H", "2a", 0.3025, 0.567, 0.5664], ["H", "2a", 0.3963, 0.0561, 0.5337], ["H", "2a", 0.402, 0.6892, 0.9818], ["H", "2a", 0.4389, 0.283, 0.3982], ["H", "2a", 0.495, 0.8627, 0.4079], ["H", "2a", 0.5005, 0.133, 0.8272], ["O", "2a", 0.0197, 0.8444, 0.0417], ["O", "2a", 0.1183, 0.014, 0.4418], ["O", "2a", 0.1474, 0.5052, 0.6441], ["S", "2a", 0.4256, 0.0971, 0.1745], ["Br", "2a", 0.202, 0.9768, 0.6825]], "relaxed_in": "r²SCAN+rVV10", "starting_structure": "a measured one from the Crystallography Open Database"}, "values": {"sites": {"C1": {"Vzz_1e21_V_per_m2": -3.22, "asymmetry": 0.99}, "C2": {"Vzz_1e21_V_per_m2": -1.64, "asymmetry": 0.84}, "C3": {"Vzz_1e21_V_per_m2": 3.55, "asymmetry": 0.26}, "C4": {"Vzz_1e21_V_per_m2": 4.27, "asymmetry": 0.23}, "C5": {"Vzz_1e21_V_per_m2": 2.45, "asymmetry": 0.94}, "C6": {"Vzz_1e21_V_per_m2": 5.0, "asymmetry": 0.04}, "C7": {"Vzz_1e21_V_per_m2": 2.13, "asymmetry": 0.12}, "C8": {"Vzz_1e21_V_per_m2": 2.86, "asymmetry": 0.06}, "C9": {"Vzz_1e21_V_per_m2": -1.09, "asymmetry": 0.65}, "C10": {"Vzz_1e21_V_per_m2": 2.05, "asymmetry": 0.14}, "C11": {"Vzz_1e21_V_per_m2": 2.9, "asymmetry": 0.21}, "C12": {"Vzz_1e21_V_per_m2": -1.88, "asymmetry": 0.57}, "C13": {"Vzz_1e21_V_per_m2": 2.47, "asymmetry": 0.79}, "C14": {"Vzz_1e21_V_per_m2": -3.18, "asymmetry": 0.51}, "C15": {"Vzz_1e21_V_per_m2": -2.27, "asymmetry": 0.1}, "C16": {"Vzz_1e21_V_per_m2": 2.76, "asymmetry": 0.21}, "C17": {"Vzz_1e21_V_per_m2": 2.67, "asymmetry": 0.22}, "C18": {"Vzz_1e21_V_per_m2": 2.37, "asymmetry": 0.28}, "C19": {"Vzz_1e21_V_per_m2": 2.58, "asymmetry": 0.18}, "C20": {"Vzz_1e21_V_per_m2": 3.2, "asymmetry": 0.02}, "H1": {"Vzz_1e21_V_per_m2": 2.88, "asymmetry": 0.08, "isotope": "2H", "quadrupole_coupling_size_MHz": 0.199, "highest_NQR_line_MHz": 0.153}, "H2": {"Vzz_1e21_V_per_m2": 2.9, "asymmetry": 0.06, "isotope": "2H", "quadrupole_coupling_size_MHz": 0.201, "highest_NQR_line_MHz": 0.153}, "H3": {"Vzz_1e21_V_per_m2": 2.75, "asymmetry": 0.1, "isotope": "2H", "quadrupole_coupling_size_MHz": 0.19, "highest_NQR_line_MHz": 0.147}, "H4": {"Vzz_1e21_V_per_m2": 2.58, "asymmetry": 0.09, "isotope": "2H", "quadrupole_coupling_size_MHz": 0.178, "highest_NQR_line_MHz": 0.137}, "H5": {"Vzz_1e21_V_per_m2": 2.72, "asymmetry": 0.09, "isotope": "2H", "quadrupole_coupling_size_MHz": 0.188, "highest_NQR_line_MHz": 0.145}, "H6": {"Vzz_1e21_V_per_m2": 2.91, "asymmetry": 0.08, "isotope": "2H", "quadrupole_coupling_size_MHz": 0.201, "highest_NQR_line_MHz": 0.155}, "H7": {"Vzz_1e21_V_per_m2": 2.77, "asymmetry": 0.06, "isotope": "2H", "quadrupole_coupling_size_MHz": 0.191, "highest_NQR_line_MHz": 0.146}, "H8": {"Vzz_1e21_V_per_m2": 2.66, "asymmetry": 0.09, "isotope": "2H", "quadrupole_coupling_size_MHz": 0.184, "highest_NQR_line_MHz": 0.142}, "H9": {"Vzz_1e21_V_per_m2": 2.66, "asymmetry": 0.02, "isotope": "2H", "quadrupole_coupling_size_MHz": 0.184, "highest_NQR_line_MHz": 0.139}, "H10": {"Vzz_1e21_V_per_m2": 2.84, "asymmetry": 0.08, "isotope": "2H", "quadrupole_coupling_size_MHz": 0.197, "highest_NQR_line_MHz": 0.151}, "H11": {"Vzz_1e21_V_per_m2": 2.77, "asymmetry": 0.05, "isotope": "2H", "quadrupole_coupling_size_MHz": 0.191, "highest_NQR_line_MHz": 0.146}, "H12": {"Vzz_1e21_V_per_m2": 2.86, "asymmetry": 0.06, "isotope": "2H", "quadrupole_coupling_size_MHz": 0.198, "highest_NQR_line_MHz": 0.151}, "H13": {"Vzz_1e21_V_per_m2": 2.91, "asymmetry": 0.07, "isotope": "2H", "quadrupole_coupling_size_MHz": 0.201, "highest_NQR_line_MHz": 0.154}, "H14": {"Vzz_1e21_V_per_m2": 2.9, "asymmetry": 0.07, "isotope": "2H", "quadrupole_coupling_size_MHz": 0.2, "highest_NQR_line_MHz": 0.154}, "H15": {"Vzz_1e21_V_per_m2": 2.84, "asymmetry": 0.08, "isotope": "2H", "quadrupole_coupling_size_MHz": 0.197, "highest_NQR_line_MHz": 0.151}, "O1": {"Vzz_1e21_V_per_m2": -18.6, "asymmetry": 0.96, "isotope": "17O", "quadrupole_coupling_size_MHz": 11.5, "highest_NQR_line_MHz": 3.07}, "O2": {"Vzz_1e21_V_per_m2": -15.0, "asymmetry": 0.01, "isotope": "17O", "quadrupole_coupling_size_MHz": 9.26, "highest_NQR_line_MHz": 2.78}, "O3": {"Vzz_1e21_V_per_m2": 16.0, "asymmetry": 0.38, "isotope": "17O", "quadrupole_coupling_size_MHz": 9.9, "highest_NQR_line_MHz": 2.89}, "S": {"Vzz_1e21_V_per_m2": 18.1, "asymmetry": 0.88, "isotope": "33S", "quadrupole_coupling_size_MHz": 30.3, "highest_NQR_line_MHz": 17.0}, "Br": {"Vzz_1e21_V_per_m2": 76.6, "asymmetry": 0.12, "Vzz_axis": "towards a neighbouring C", "isotope": "79Br", "quadrupole_coupling_size_MHz": 572, "highest_NQR_line_MHz": 287}}}, "ground_state": {"method": "r²SCAN+rVV10", "program": "dft", "energy_above_hull_meV_per_atom": 237, "magnetic_order": "none"}, "notes_on_the_results": {"notes": ["Among the atoms of Br, Vzz lies along 2 different directions.", "By Löwdin's projections, Br's p orbital along the axis of Vzz holds 1.17 electrons, and the two across it 1.94 each on average. These counts move charge from anions to cations, so they compare only between sites with like neighbours, and to about 0.03 electron. In our tests such counts followed large changes of a gradient, but not always those of about 10%.", "Where the asymmetry is near 1, Vzz's sign and axis say little."]}, "run_times": {"this_property": ["r²SCAN+rVV10 single point with electric field gradients (80 atoms, 48 k-points): 42 s on 16 vCPUs (Intel Xeon).", "r²SCAN+rVV10 single point (80 atoms, 48 k-points): 60 s on 16 vCPUs (Intel Xeon).", "Together these used 27 vCPU-minutes."]}}